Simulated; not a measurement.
{"formula": "Pd4Pt4In", "space_group": "I4/mmm", "property": "relaxed structure and formation energy", "method": {"name": "r²SCAN", "program": "dft", "known_error": "On alloys and other crystals with few anions or none in our tests, it missed measured formation enthalpies by 0.05 eV per atom and volumes by 1.5% on average. Its competing phases and elements may have used any of our builds. Put on one zero, their energies agreed within 0.13 meV per atom in nine of ten, but about one magnetic run in fifty ended in another state."}, "notes": ["A learned potential took the relaxation's first steps, and DFT finished it. No distortion of lower symmetry was looked for, except any that an order of spins or orbitals brings, so the crystal may be unstable against one.", "The values with spin–orbit coupling rest on a further run, with no atom moved. All the others leave it out.", "The hull is built from a list of measured and predicted phases of these elements, in the same method. Most of those were relaxed by a learned potential and then loosely by DFT, which in a few left the potential's cell as it was.", "In our tests the cohesive energies of 22 transition metals missed by 0.4 eV per atom on average, and a compound carries its elements' errors in proportion.", "The states at the Fermi level are averaged over about 0.1 eV.", "The formation energy is relative to fcc Pd (ferromagnetic in r²SCAN, unlike the real metal; the moments lower that metal by about 10 meV per Pd atom), fcc Pt and tetragonal In.", "Our list of phases has no other structure of this formula, so none was compared."], "structure": {"cell": {"a": 8.465, "c": 3.888}, "sites": [["Pd", "8h", 0.3328, 0.3328, 0], ["Pt", "8i", 0.3353, 0, 0], ["In", "2a", 0, 0, 0]], "relaxed_in": "r²SCAN", "before_relaxation": {"source": "a calculated one from the Alexandria database", "space_group": "I4/mmm", "cell": {"a": 8.535, "c": 3.925}, "sites": [["Pd", "8h", 0.3325, 0.3325, 0], ["Pt", "8i", 0.3353, 0, 0], ["In", "2a", 0, 0, 0]]}}, "values": {"formation_energy_eV_per_atom": -0.242, "energy_above_hull_meV_per_atom": 1, "cohesive_energy_eV_per_atom": 4.86, "band_gap_eV": 0.0, "states_at_fermi_level_per_eV_per_atom": 1.0, "unenhanced_sommerfeld_coefficient_mJ_per_K2_per_mol_of_atoms": 2.36, "density_g_per_cm3": 15.75, "volume_Å3_per_atom": 15.48, "magnetic_order": "none", "formation_energy_with_spin_orbit_eV_per_atom": -0.24, "band_gap_with_spin_orbit_eV": 0.0, "states_at_fermi_level_with_spin_orbit_per_eV_per_atom": 0.94, "dimensions_of_bonding": 3, "is_polar": false, "nearest_neighbours_Å": {"Pt–Pt": 2.77, "Pd–Pd": 2.78, "Pd–In": 2.79}, "neighbours": {"Pd": "4 Pd (2 at 2.78 and 2 at 2.83 Å), 2 In at 2.79 Å and 6 Pt (4 at 2.79 and 2 at 2.82 Å) [cuboctahedron]", "Pt": "5 Pt (4 at 2.77 and 1 at 2.79 Å), 6 Pd (4 at 2.79 and 2 at 2.82 Å) and 1 In at 2.84 Å [cuboctahedron]", "In": "8 Pd at 2.79 Å and 4 Pt at 2.84 Å [cuboctahedron]"}, "shortest_distances_of_other_pairs_Å": {"In–In": 3.89}, "lowest_mixture_of_other_formulas": [{"formula": "Pd2Pt3In", "space_group": "Fddd", "share_of_atoms": 0.444, "formation_energy_eV_per_atom": -0.342, "structure_is_by_analogy": true}, {"formula": "PdPt", "space_group": "R-3m", "share_of_atoms": 0.296, "formation_energy_eV_per_atom": -0.04, "structure_is_from": "the Materials Project"}, {"formula": "Pd4Pt2In", "space_group": "C2/m", "share_of_atoms": 0.259, "formation_energy_eV_per_atom": -0.305, "structure_is_from": "Alexandria"}], "energy_above_that_mixture_meV_per_atom": 1}, "notes_on_the_results": {"notes": ["The relaxed crystal is itself among the listed phases, one from Alexandria.", "No lower state came from starting with parallel or opposed spins."]}, "run_times": {"relaxation_and_ground_state": ["The learned potential PET-MAD, first guess at the structure, which DFT may not use (9 atoms): 20 s on 4 vCPUs (AMD EPYC).", "r²SCAN single point, 9 runs (9 atoms): from 9 s (320 k-points, light settings) to 34 s (320 k-points, spin-polarised, light settings) on 4 vCPUs (AMD EPYC), summing to 2.5 min.", "r²SCAN single point, 8 runs (spin-polarised, light settings): from 9 s (9 atoms, 320 k-points) to 19 s (18 atoms, 160 k-points) on 16 vCPUs (AMD EPYC), summing to 96 s.", "r²SCAN relaxation (9 atoms, 320 k-points, 5 steps): 18 s on 4 vCPUs (AMD EPYC).", "r²SCAN single point with band energies (9 atoms, 320 k-points, bands at 159 k-points): 9 s on 16 vCPUs (AMD EPYC).", "r²SCAN single point with density of states (9 atoms, 192 k-points, 1,536-point k-mesh for the density of states): 20 s on 4 vCPUs (AMD EPYC).", "r²SCAN+SOC single point with density of states (9 atoms, 192 k-points, 1,536-point k-mesh for the density of states): 26 s on 16 vCPUs (AMD EPYC).", "Together these used 49 vCPU-minutes."]}}